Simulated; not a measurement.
{"formula": "Y4CoIn3", "space_group": "P4/mmm", "property": "magnetocrystalline anisotropy and orbital moments", "method": {"name": "r²SCAN with spin–orbit coupling, in the projected form, by second variation, summed by tetrahedra", "program": "dft", "known_error": "On 20 ferromagnetic metals in our tests, given their measured structures and orders, it had the measured easy direction for 16 and the anisotropy constant within a factor of two for 10, but another order can reverse its sign. r²SCAN has no unique form for spins that can tilt. On 60 random magnets with small cells, in the DFT code but with smearing, older PAW data and coarser k-meshes, the spin–orbit part in its multicollinear form, which we trust less, differed from the projected form's by a median of 21%, and had the other sign for 6. In the projected form, second variation came within 10% of self-consistent runs for 56 of the 58 of those that had both."}, "notes": ["The anisotropy is for 0 K, and includes the dipolar energy. We haven't tested the orbital moments against measurements.", "An element's sites are numbered as they come in the structure.", "The remaining notes are on the crystal's structure and ground state.", "r²SCAN puts the magnetic metals Cr, Fe and Co too low in energy beside many of their compounds, so one that has been made can seem unstable, most of all where that element is among its competing phases.", "r²SCAN can give a metal moments that are too large, or that the real one lacks, and can choose the wrong order."], "values": {"anisotropy_constant_MJ_per_m3": -0.14, "anisotropy_energy_meV_per_magnetic_atom": -0.18, "easy_plane_at_right_angles_to": "c", "direction_is_clear_of_the_k_point_error": true, "orbital_moments_μB": {"spins along c": {"Y1": -0.007, "Y2": -0.01, "Co": 0.06, "In1": -0.003, "In2": -0.002}, "spins along a": {"Y1": -0.004, "Y2": -0.002, "Co": 0.067, "In1": -0.003, "In2": -0.003}}}, "structure": {"cell": {"a": 3.519, "c": 16.035}, "sites": [["Y", "2g", 0, 0, 0.1016], ["Y", "2g", 0, 0, 0.3663], ["Co", "1c", 0.5, 0.5, 0], ["In", "1d", 0.5, 0.5, 0.5], ["In", "2h", 0.5, 0.5, 0.2342]], "relaxed_in": "r²SCAN", "starting_structure": "a calculated one from the Alexandria database"}, "ground_state": {"method": "r²SCAN", "program": "dft", "energy_above_hull_meV_per_atom": 16, "magnetic_order": "ferromagnetic"}, "notes_on_the_results": {"notes": ["Spin–orbit coupling is added to the collinear state by second variation. In r²SCAN the spin moments within atomic spheres are Y1 −0.12, Y2 −0.18, Co 1.70, In2 0.03 μB.", "The spins lie in the plane at right angles to c. Along c they cost 0.178 meV per magnetic atom more, so K = −0.144 MJ/m³, to within about 0.011 from the k-points and how they are summed.", "In meV per magnetic atom, the energy along a less that along c is made of −0.175 from spin–orbit coupling in second variation with smearing, +0.011 from removing the smearing and −0.014 from the dipolar fields between the atoms (without a sample's shape). Half the change in each element's spin–orbit energy is Y −0.034, Co −0.048, In −0.080. That splits what two elements cause together equally between them, and would add up to the first part if second order were exact.", "Orbital moments are means over a site's atoms, projected on orthogonalised (Löwdin) atomic orbitals, in second variation, and positive where parallel to the atom's spin.", "The dipolar part is summed over the spin density of the run without spin–orbit coupling. It leaves out each atom's field on itself, taking an atom to be all the points that lie nearest to it.", "In its projected form, r²SCAN sees the spin density only along the direction that is being tested, so a tilt of the spins away from that direction has no exchange field.", "The finest k-mesh has 2,904 points. The directions' energies are summed on it by tetrahedra, which have no smearing but converge more slowly with the k-mesh. The density, the spin and orbital moments and the elements' shares have a Gaussian smearing of 0.1 eV. The PAW data and the cutoff, of 561 eV, are the defaults of the DFT code."]}, "run_times": {"this_property": ["r²SCAN single point (8 atoms, 363 k-points, spin-polarised): 27 s on 4 vCPUs (Intel Xeon).", "NumPy and SciPy, dipolar sum over the spin density: 4 s on 4 vCPUs (Intel Xeon).", "r²SCAN single point with force-theorem magnetic anisotropy, continued from the converged state (8 atoms, 363 k-points, 2,904-point k-mesh for the non-self-consistent bands, spin-polarised): 4.0 min on 4 vCPUs (Intel Xeon).", "Together these used 18 vCPU-minutes."]}}